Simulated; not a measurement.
{"material": "BaSi on AlAs(110)", "family": "metallic compounds on III–V and II–VI semiconductors", "design": {"semiconductor": "AlAs", "face": "(110)", "contact": "BaSi"}, "name": "BaSi on AlAs(110)", "semiconductor": "AlAs", "semiconductor_face": "(110)", "contact": "BaSi", "contact_structure": "relaxed from COD 2311051", "contact_space_group": "Cmcm", "spin": "none, so any magnetic order is left out", "terminating_element": null, "segregated_element": null, "method": "Periodic cells of alternating semiconductor and contact, each with two interfaces and its own orientation of the contact, which takes the strain. The learned potential PET-MAD chose each cell's endings and arrangement. Our DFT code then relaxed all but the semiconductor's middle in r²SCAN (PAW, 480 eV). A barrier joins r²SCAN's Fermi level to the bulk's HSE06 band edges through the electrostatic potential in that middle, with spin–orbit coupling in the valence edge. It and the interface energy are means of the cell's two interfaces. The interface energy is against the bulk semiconductor and the strained contact, whose strain energy is the learned potential's, at the chemical potentials given, which are in the middle of any range that is left free, and against the pure element for any added atoms. That with no reservoir has each cell at the potentials that favour it least, of those that the two crystals allow. A relaxation has settled once its forces are under 0.12 eV/Å and the next step promises under 0.03 eV, or once they are under 0.35 eV/Å and two steps have gained under 0.03 eV.", "check_against_measurements": {"summary": "This method failed its comparison with measurements on such contacts. Against 47 published barriers of cleanly laid contacts on III–V crystals, nearly all pure metals and two on an antimony-covered face, it was 0.30 eV off (root mean square), and 0.19 eV too low on average. The difference between two contacts on one crystal was 0.22 eV off, which is worse than the 0.17 eV of predicting none, though the difference between two semiconductors under one metal did beat that. These compounds, the ordered alloys and interface energies are unchecked. So these values are this method's, and aren't known to be a real contact's.", "properties": {}}, "notes": ["arsenic's chemical potential is against its layers as r²SCAN relaxed them, which lie much further apart than in grey arsenic", "every interface is clean and at 0 K; the search lets the outer 3 to 4 Å of each crystal mix, which for a reactive metal can take up most or all of the contact, as that may be only 11 Å thick", "the search is short and can miss the lowest arrangement, and the barriers have no image lowering or band bending", "the k-mesh is shifted to leave out the zone's centre, so states at a band's very edge aren't sampled; a negative barrier means that the Fermi level lies in the band, and its size is rough", "VASP supplied the band edges' small steps from the k-mesh to the true extrema, and the spin–orbit shift"], "caution": "Some of these results are doubtful; see the notes after them.", "electron_barrier_eV": 0.85, "hole_barrier_eV": 1.14, "hse06_band_gap_eV": 1.99, "interface_energy_J_per_m2": -0.21, "interface_energy_with_no_reservoir_J_per_m2": 0.29, "values_are": "means over the cells", "cells_without_a_result": 0, "barrier_standard_error_eV": 0.18, "barrier_standard_error_is": "from these cells' scatter", "chemical_potentials_against_the_elements_eV": {"Al": -0.63, "As": -0.63, "Ba": -0.53, "Si": -0.53}, "cells": [{"contact_face": "(001)", "contact_strains_percent": [5.7, -5.8], "area_angstrom2": 91.1, "formula": "Al46As51Ba27Si22", "electron_barrier_eV": 0.67, "hole_barrier_eV": 1.32, "interface_energy_J_per_m2": -0.21, "depth_of_the_deepest_atom_whose_bonding_differs_from_the_bulks_angstrom": 6.0, "k_mesh": [4, 4, 1], "largest_force_eV_per_angstrom": 0.07, "relaxation_settled": true, "thickest_mixed_layer_angstrom": 2.6, "contact_atoms": 49, "contact_atoms_over_3.6_angstrom_from_the_semiconductors": 32, "structure_from_the_learned_potential": {"lattice_angstrom": [[8.028, 5.676, 0.0], [-8.028, 5.676, 0.0], [-4.931, 2.171, 42.732]], "species": ["Si", "Ba", "Si", "Si", "Si", "Ba", "Ba", "Si", "Ba", "As", "Ba", "Ba", "Ba", "As", "As", "As", "Ba", "As", "As", "Al", "As", "As", "Al", "Al", "Al", "Al", "Al", "Al", "Al", "As", "As", "As", "As", "Al", "As", "Al", "As", "Al", "As", "Al", "As", "Al", "As", "Al", "As", "Al", "As", "Al", "As", "Al", "As", "Al", "As", "Al", "As", "Al", "As", "Al", "As", "Al", "As", "Al", "As", "Al", "As", "Al", "As", "Al", "As", "Al", "As", "Al", "As", "Al", "As", "Al", "As", "Al", "As", "Al", "As", "Al", "As", "Al", "As", "Al", "As", "Al", "As", "As", "As", "As", "As", "Al", "Al", "Al", "Al", "Al", "Al", "Al", "As", "As", "As", "Al", "As", "Ba", "Al", "As", "Al", "As", "As", "Ba", "Ba", "Ba", "Si", "Si", "Ba", "Ba", "Si", "Si", "Si", "Ba", "Si", "Si", "Si", "Ba", "Ba", "Ba", "Si", "Si", "Si", "Ba", "Ba", "Ba", "Si", "Si", "Si", "Ba", "Ba", "Ba", "Si", "Si", "Si", "Ba", "Ba", "Ba"], "cartesian_positions_angstrom": [[2.005, 7.291, -16.581], [-0.649, 5.15, -16.17], [-0.188, 1.843, -16.738], [6.57, 5.504, -16.723], [-3.416, 7.106, -16.986], [1.84, 10.689, -15.837], [3.72, 4.37, -15.791], [-3.523, 6.719, -14.723], [6.361, 7.136, -13.568], [-2.656, 4.704, -13.741], [1.982, 2.535, -12.738], [-1.598, 8.446, -12.759], [1.936, 7.224, -13.323], [0.725, 10.669, -12.597], [4.083, 4.979, -12.64], [-0.32, 4.96, -12.728], [-4.424, 4.285, -11.125], [6.051, 7.26, -10.24], [-2.103, 7.118, -9.989], [0.043, 11.427, -10.238], [-5.965, 7.129, -9.864], [1.975, 7.169, -10.125], [4.058, 5.773, -10.252], [-0.085, 5.723, -10.19], [-3.993, 6.386, -8.751], [-1.979, 8.592, -8.026], [2.0, 2.954, -7.973], [-1.899, 2.75, -8.093], [1.899, 8.451, -8.043], [0.005, 10.006, -8.133], [4.031, 4.34, -8.127], [-0.013, 4.317, -8.11], [-4.002, 4.099, -7.906], [-4.014, 5.676, -6.021], [2.007, 7.095, -6.021], [0.0, 0.0, -6.021], [-2.007, 7.095, -6.021], [0.0, 5.676, -6.021], [-2.007, 1.419, -6.021], [4.014, 5.676, -6.021], [2.007, 1.419, -6.021], [-2.007, 8.514, -4.014], [-4.014, 4.257, -4.014], [2.007, 2.838, -4.014], [0.0, 9.934, -4.014], [2.007, 8.514, -4.014], [0.0, 4.257, -4.014], [-2.007, 2.838, -4.014], [4.014, 4.257, -4.014], [0.0, 0.0, -2.007], [-2.007, 7.095, -2.007], [4.014, 5.676, -2.007], [2.007, 1.419, -2.007], [-4.014, 5.676, -2.007], [2.007, 7.095, -2.007], [0.0, 5.676, -2.007], [-2.007, 1.419, -2.007], [2.007, 2.838, 0.0], [0.0, 9.934, 0.0], [-2.007, 2.838, 0.0], [4.014, 4.257, 0.0], [-2.007, 8.514, 0.0], [-4.014, 4.257, 0.0], [2.007, 8.514, 0.0], [0.0, 4.257, 0.0], [4.014, 5.676, 2.007], [2.007, 1.419, 2.007], [0.0, 5.676, 2.007], [-2.007, 1.419, 2.007], [0.0, 0.0, 2.007], [-2.007, 7.095, 2.007], [-4.014, 5.676, 2.007], [2.007, 7.095, 2.007], [-2.007, 2.838, 4.014], [4.014, 4.257, 4.014], [2.007, 8.514, 4.014], [0.0, 4.257, 4.014], [2.007, 2.838, 4.014], [0.0, 9.934, 4.014], [-2.007, 8.514, 4.014], [-4.014, 4.257, 4.014], [0.0, 5.676, 6.021], [-2.007, 1.419, 6.021], [-4.014, 5.676, 6.021], [2.007, 7.095, 6.021], [4.014, 5.676, 6.021], [2.007, 1.419, 6.021], [0.0, 0.0, 6.021], [-2.007, 7.095, 6.021], [-0.003, 4.23, 8.024], [-0.004, 9.905, 8.053], [3.976, 4.311, 8.072], [-3.992, 4.293, 8.078], [2.048, 8.54, 8.043], [-2.061, 8.566, 7.973], [2.058, 2.779, 8.034], [-2.064, 2.785, 8.063], [0.06, 6.521, 8.966], [-0.025, 11.386, 10.02], [4.055, 5.724, 10.106], [2.043, 7.221, 10.21], [-2.042, 7.134, 10.073], [-6.027, 7.093, 10.075], [-4.075, 5.588, 10.182], [6.061, 7.198, 10.141], [0.661, 4.07, 11.253], [-2.087, 9.248, 11.359], [-0.062, 10.187, 12.262], [2.013, 8.736, 12.357], [3.871, 4.324, 12.21], [-3.925, 4.42, 12.356], [5.365, 7.107, 13.31], [-5.769, 6.922, 13.336], [-1.303, 6.528, 13.415], [1.746, 7.276, 14.344], [-0.126, 3.493, 14.274], [-0.037, 9.73, 15.674], [2.812, 4.301, 15.502], [2.979, 7.445, 16.306], [-2.81, 7.525, 16.114], [-0.026, 1.989, 16.032], [-2.977, 4.204, 15.722], [2.598, 9.005, 18.084], [-0.022, 3.31, 18.049], [-2.638, 8.891, 18.036], [-5.428, 6.785, 18.02], [0.03, 6.634, 17.635], [5.462, 6.673, 18.105], [2.679, 7.717, 20.122], [0.014, 2.068, 20.13], [-2.703, 7.711, 20.194], [2.676, 4.363, 19.946], [-0.036, 9.915, 20.058], [-2.674, 4.359, 19.909], [2.626, 9.211, 22.001], [0.007, 3.545, 22.025], [-2.702, 9.172, 22.104], [-5.406, 6.919, 22.234], [0.037, 7.018, 22.42], [5.398, 6.87, 22.252], [3.01, 8.139, 24.163], [0.044, 2.153, 23.988], [-2.884, 8.078, 24.254], [2.53, 4.76, 24.38], [-0.091, 10.11, 24.576], [-2.689, 4.67, 23.864]]}, "structure_relaxed_in_r2scan": {"lattice_angstrom": [[8.028, 5.676, 0.0], [-8.028, 5.676, 0.0], [-4.94, 2.144, 42.782]], "species": ["Si", "Ba", "Si", "Si", "Si", "Ba", "Ba", "Si", "Ba", "As", "Ba", "Ba", "Ba", "As", "As", "As", "Ba", "As", "As", "Al", "As", "As", "Al", "Al", "Al", "Al", "Al", "Al", "Al", "As", "As", "As", "As", "Al", "As", "Al", "As", "Al", "As", "Al", "As", "Al", "As", "Al", "As", "Al", "As", "Al", "As", "Al", "As", "Al", "As", "Al", "As", "Al", "As", "Al", "As", "Al", "As", "Al", "As", "Al", "As", "Al", "As", "Al", "As", "Al", "As", "Al", "As", "Al", "As", "Al", "As", "Al", "As", "Al", "As", "Al", "As", "Al", "As", "Al", "As", "Al", "As", "As", "As", "As", "As", "Al", "Al", "Al", "Al", "Al", "Al", "Al", "As", "As", "As", "Al", "As", "Ba", "Al", "As", "Al", "As", "As", "Ba", "Ba", "Ba", "Si", "Si", "Ba", "Ba", "Si", "Si", "Si", "Ba", "Si", "Si", "Si", "Ba", "Ba", "Ba", "Si", "Si", "Si", "Ba", "Ba", "Ba", "Si", "Si", "Si", "Ba", "Ba", "Ba", "Si", "Si", "Si", "Ba", "Ba", "Ba"], "cartesian_positions_angstrom": [[2.003, 7.257, -16.594], [-0.648, 5.11, -16.173], [-0.182, 1.854, -16.76], [6.555, 5.524, -16.725], [-3.483, 7.048, -16.99], [1.816, 10.651, -15.804], [3.712, 4.387, -15.8], [-3.491, 6.711, -14.738], [6.384, 7.112, -13.609], [-2.668, 4.641, -13.778], [2.022, 2.511, -12.79], [-1.608, 8.461, -12.787], [1.915, 7.194, -13.356], [0.74, 10.663, -12.548], [4.075, 4.988, -12.611], [-0.345, 4.941, -12.675], [-4.414, 4.166, -11.162], [6.053, 7.246, -10.223], [-2.071, 7.137, -9.99], [0.048, 11.418, -10.244], [-5.979, 7.146, -9.88], [1.972, 7.145, -10.104], [4.056, 5.777, -10.26], [-0.079, 5.712, -10.197], [-3.991, 6.351, -8.89], [-1.983, 8.593, -8.02], [2.01, 2.958, -7.975], [-1.898, 2.754, -8.097], [1.896, 8.455, -8.05], [0.004, 10.01, -8.123], [4.036, 4.347, -8.115], [-0.012, 4.318, -8.101], [-4.002, 4.124, -7.915], [-4.014, 5.676, -6.021], [2.007, 7.095, -6.021], [0.0, 0.0, -6.021], [-2.007, 7.095, -6.021], [0.0, 5.676, -6.021], [-2.007, 1.419, -6.021], [4.014, 5.676, -6.021], [2.007, 1.419, -6.021], [-2.007, 8.514, -4.014], [-4.014, 4.257, -4.014], [2.007, 2.838, -4.014], [0.0, 9.934, -4.014], [2.007, 8.514, -4.014], [0.0, 4.257, -4.014], [-2.007, 2.838, -4.014], [4.014, 4.257, -4.014], [0.0, 0.0, -2.007], [-2.007, 7.095, -2.007], [4.014, 5.676, -2.007], [2.007, 1.419, -2.007], [-4.014, 5.676, -2.007], [2.007, 7.095, -2.007], [0.0, 5.676, -2.007], [-2.007, 1.419, -2.007], [2.007, 2.838, 0.0], [0.0, 9.934, 0.0], [-2.007, 2.838, 0.0], [4.014, 4.257, 0.0], [-2.007, 8.514, 0.0], [-4.014, 4.257, 0.0], [2.007, 8.514, 0.0], [0.0, 4.257, 0.0], [4.014, 5.676, 2.007], [2.007, 1.419, 2.007], [0.0, 5.676, 2.007], [-2.007, 1.419, 2.007], [0.0, 0.0, 2.007], [-2.007, 7.095, 2.007], [-4.014, 5.676, 2.007], [2.007, 7.095, 2.007], [-2.007, 2.838, 4.014], [4.014, 4.257, 4.014], [2.007, 8.514, 4.014], [0.0, 4.257, 4.014], [2.007, 2.838, 4.014], [0.0, 9.934, 4.014], [-2.007, 8.514, 4.014], [-4.014, 4.257, 4.014], [0.0, 5.676, 6.021], [-2.007, 1.419, 6.021], [-4.014, 5.676, 6.021], [2.007, 7.095, 6.021], [4.014, 5.676, 6.021], [2.007, 1.419, 6.021], [0.0, 0.0, 6.021], [-2.007, 7.095, 6.021], [-0.003, 4.229, 8.003], [0.002, 9.932, 8.034], [3.995, 4.291, 8.06], [-4.004, 4.278, 8.06], [2.015, 8.513, 8.073], [-2.013, 8.533, 8.016], [2.049, 2.789, 8.034], [-2.053, 2.797, 8.065], [0.058, 6.552, 8.937], [-0.028, 11.404, 10.006], [4.041, 5.712, 10.104], [2.045, 7.217, 10.238], [-2.034, 7.095, 10.111], [-6.024, 7.09, 10.056], [-4.068, 5.597, 10.158], [6.05, 7.184, 10.112], [0.621, 4.054, 11.234], [-2.113, 9.176, 11.408], [-0.064, 10.165, 12.208], [2.032, 8.752, 12.354], [3.857, 4.321, 12.189], [-3.907, 4.441, 12.316], [5.316, 7.113, 13.252], [-5.778, 6.916, 13.313], [-1.254, 6.514, 13.43], [1.829, 7.299, 14.341], [-0.15, 3.453, 14.279], [-0.08, 9.74, 15.643], [2.82, 4.31, 15.472], [2.957, 7.381, 16.365], [-2.77, 7.53, 16.102], [-0.022, 1.96, 16.045], [-3.013, 4.195, 15.696], [2.614, 9.026, 18.083], [-0.047, 3.301, 18.04], [-2.645, 8.932, 18.039], [-5.4, 6.794, 18.009], [0.016, 6.633, 17.689], [5.451, 6.652, 18.135], [2.645, 7.718, 20.137], [0.015, 2.048, 20.124], [-2.702, 7.717, 20.18], [2.65, 4.364, 19.932], [-0.022, 9.935, 20.049], [-2.674, 4.353, 19.934], [2.616, 9.207, 22.066], [0.01, 3.564, 22.031], [-2.738, 9.21, 22.121], [-5.392, 6.904, 22.248], [0.004, 7.014, 22.407], [5.41, 6.883, 22.298], [3.038, 8.1, 24.213], [0.086, 2.16, 24.007], [-2.88, 8.044, 24.256], [2.522, 4.752, 24.469], [-0.101, 10.116, 24.626], [-2.702, 4.676, 23.929]]}}, {"contact_face": "(010)", "contact_strains_percent": [6.9, 1.6], "area_angstrom2": 91.1, "formula": "Al54As58Ba22Si16", "electron_barrier_eV": 1.03, "hole_barrier_eV": 0.97, "interface_energy_J_per_m2": -0.22, "rough_electron_barriers_at_the_semiconductors_upper_and_lower_faces_from_the_field_in_its_middle_eV": [0.85, 1.21], "k_mesh": [4, 2, 1], "largest_force_eV_per_angstrom": 0.09, "relaxation_settled": true, "thickest_mixed_layer_angstrom": 2.2, "contact_atoms": 38, "contact_atoms_over_3.6_angstrom_from_the_semiconductors": 25, "structure_from_the_learned_potential": {"lattice_angstrom": [[4.014, 5.676, 0.0], [-12.041, 5.676, 0.0], [4.299, -5.598, 43.273]], "species": ["Ba", "Ba", "Ba", "Ba", "As", "As", "As", "Ba", "Ba", "Ba", "As", "As", "As", "Al", "Al", "Al", "As", "Al", "Al", "As", "As", "As", "Al", "Al", "Al", "Al", "Al", "Al", "As", "As", "As", "As", "Al", "As", "Al", "As", "Al", "As", "Al", "As", "Al", "As", "Al", "As", "Al", "As", "Al", "As", "Al", "As", "Al", "As", "Al", "As", "Al", "As", "Al", "As", "Al", "As", "Al", "As", "Al", "As", "Al", "As", "Al", "As", "Al", "As", "Al", "As", "Al", "As", "Al", "As", "Al", "As", "Al", "As", "Al", "As", "Al", "As", "Al", "As", "Al", "As", "As", "As", "As", "As", "Al", "Al", "Al", "Al", "Al", "As", "Al", "Al", "Al", "As", "As", "As", "Al", "As", "As", "Al", "As", "As", "Al", "Al", "Al", "Al", "Al", "As", "As", "As", "Ba", "Ba", "Ba", "As", "Ba", "Ba", "Ba", "Ba", "Si", "Si", "Si", "Si", "Si", "Si", "Si", "Si", "Ba", "Ba", "Ba", "Ba", "Ba", "Ba", "Ba", "Ba", "Si", "Si", "Si", "Si", "Si", "Si", "Si", "Si"], "cartesian_positions_angstrom": [[-9.234, 7.33, -16.373], [-4.452, 8.796, -16.041], [1.762, 5.477, -16.196], [-3.159, 4.222, -15.967], [-0.154, 3.003, -15.243], [-1.883, 1.804, -13.972], [-8.206, 8.646, -13.585], [-6.238, 6.058, -13.307], [-1.185, 7.246, -13.101], [-11.052, 6.383, -13.107], [-3.614, 4.664, -12.439], [-4.556, 9.903, -12.422], [0.326, 4.521, -12.071], [-1.743, 3.172, -11.93], [-6.721, 9.037, -11.606], [-9.533, 9.197, -11.596], [-6.148, 7.055, -10.143], [-3.882, 5.767, -10.208], [-8.148, 5.514, -10.188], [-1.944, 7.231, -10.067], [-10.019, 7.14, -10.076], [-1.931, 1.505, -10.047], [-8.055, 11.221, -9.966], [0.023, 5.769, -9.959], [-6.019, 8.446, -8.052], [-1.975, 8.518, -8.045], [-10.054, 8.499, -8.008], [-2.002, 2.895, -8.012], [-4.02, 4.33, -8.117], [-8.05, 4.222, -8.08], [0.031, 4.277, -8.01], [-8.014, 9.879, -7.947], [-8.028, 5.676, -6.021], [-6.021, 7.095, -6.021], [-4.014, 5.676, -6.021], [-2.007, 7.095, -6.021], [-12.041, 5.676, -6.021], [-10.034, 7.095, -6.021], [0.0, 5.676, -6.021], [-2.007, 1.419, -6.021], [-6.021, 8.514, -4.014], [-8.028, 4.257, -4.014], [-6.021, 2.838, -4.014], [-4.014, 4.257, -4.014], [-10.034, 8.514, -4.014], [-8.028, 9.934, -4.014], [-2.007, 2.838, -4.014], [0.0, 4.257, -4.014], [-8.028, 5.676, -2.007], [-6.021, 7.095, -2.007], [-4.014, 5.676, -2.007], [-2.007, 7.095, -2.007], [0.0, 0.0, -2.007], [-10.034, 7.095, -2.007], [0.0, 5.676, -2.007], [-2.007, 1.419, -2.007], [-6.021, 8.514, 0.0], [-8.028, 4.257, 0.0], [-6.021, 2.838, 0.0], [-4.014, 4.257, 0.0], [-10.034, 8.514, 0.0], [-8.028, 9.934, 0.0], [-2.007, 2.838, 0.0], [0.0, 4.257, 0.0], [-8.028, 5.676, 2.007], [-6.021, 7.095, 2.007], [-4.014, 5.676, 2.007], [-2.007, 7.095, 2.007], [-12.041, 5.676, 2.007], [-10.034, 7.095, 2.007], [0.0, 5.676, 2.007], [-2.007, 1.419, 2.007], [-6.021, 8.514, 4.014], [-8.028, 4.257, 4.014], [-6.021, 2.838, 4.014], [-4.014, 4.257, 4.014], [2.007, 2.838, 4.014], [-8.028, 9.934, 4.014], [-2.007, 2.838, 4.014], [0.0, 4.257, 4.014], [-8.028, 5.676, 6.021], [-6.021, 7.095, 6.021], [-4.014, 5.676, 6.021], [-2.007, 7.095, 6.021], [-12.041, 5.676, 6.021], [-10.034, 7.095, 6.021], [0.0, 5.676, 6.021], [-2.007, 1.419, 6.021], [-4.011, 4.236, 8.012], [-8.034, 9.936, 8.018], [-0.002, 4.207, 8.026], [-8.036, 4.288, 8.063], [-2.021, 8.55, 7.965], [-6.024, 8.531, 8.02], [-10.02, 8.488, 8.054], [-2.019, 2.795, 8.065], [-4.026, 5.66, 9.985], [-2.004, 7.057, 9.898], [-0.018, 5.612, 10.012], [-8.029, 11.34, 10.019], [-8.012, 5.722, 10.066], [-5.987, 7.122, 10.056], [-2.041, 1.376, 10.124], [-10.056, 7.113, 10.131], [-1.985, 8.302, 11.969], [-8.023, 10.008, 12.012], [-4.028, 4.313, 12.064], [-6.045, 8.568, 12.045], [-0.126, 4.266, 12.133], [-7.951, 4.268, 12.137], [-9.972, 8.566, 12.151], [-2.124, 2.722, 12.204], [-3.546, 6.411, 13.454], [-0.663, 6.341, 13.54], [-7.806, 6.158, 13.673], [-5.764, 7.318, 14.267], [-2.487, 1.474, 14.45], [-9.714, 7.387, 14.422], [-7.508, 10.235, 15.004], [-4.966, 3.68, 15.119], [-0.166, 3.416, 15.268], [-2.232, 5.996, 15.469], [-4.105, 8.376, 17.508], [-8.991, 7.172, 17.697], [1.848, 6.093, 17.8], [-2.911, 4.53, 18.194], [0.044, 3.057, 18.801], [-0.969, 7.442, 18.983], [-6.038, 5.728, 18.75], [-7.067, 10.11, 18.615], [0.503, 0.895, 20.064], [-0.413, 5.213, 20.249], [-5.587, 3.785, 20.254], [-6.533, 7.97, 19.993], [-2.417, 2.337, 21.164], [-3.554, 6.651, 21.065], [-8.614, 5.096, 20.972], [2.557, 3.733, 20.993], [0.506, 0.859, 23.888], [-0.377, 5.144, 23.751], [-5.488, 3.733, 23.65], [-6.678, 7.909, 23.713], [-2.435, 2.303, 24.673], [-3.511, 6.502, 24.443], [-8.567, 5.148, 24.626], [2.508, 3.704, 24.84], [2.035, 5.843, 26.176], [-2.942, 4.514, 25.835], [-4.086, 8.566, 25.674], [-9.062, 7.252, 26.157]]}, "structure_relaxed_in_r2scan": {"lattice_angstrom": [[4.014, 5.676, 0.0], [-12.041, 5.676, 0.0], [4.301, -5.594, 43.33]], "species": ["Ba", "Ba", "Ba", "Ba", "As", "As", "As", "Ba", "Ba", "Ba", "As", "As", "As", "Al", "Al", "Al", "As", "Al", "Al", "As", "As", "As", "Al", "Al", "Al", "Al", "Al", "Al", "As", "As", "As", "As", "Al", "As", "Al", "As", "Al", "As", "Al", "As", "Al", "As", "Al", "As", "Al", "As", "Al", "As", "Al", "As", "Al", "As", "Al", "As", "Al", "As", "Al", "As", "Al", "As", "Al", "As", "Al", "As", "Al", "As", "Al", "As", "Al", "As", "Al", "As", "Al", "As", "Al", "As", "Al", "As", "Al", "As", "Al", "As", "Al", "As", "Al", "As", "Al", "As", "As", "As", "As", "As", "Al", "Al", "Al", "Al", "Al", "As", "Al", "Al", "Al", "As", "As", "As", "Al", "As", "As", "Al", "As", "As", "Al", "Al", "Al", "Al", "Al", "As", "As", "As", "Ba", "Ba", "Ba", "As", "Ba", "Ba", "Ba", "Ba", "Si", "Si", "Si", "Si", "Si", "Si", "Si", "Si", "Ba", "Ba", "Ba", "Ba", "Ba", "Ba", "Ba", "Ba", "Si", "Si", "Si", "Si", "Si", "Si", "Si", "Si"], "cartesian_positions_angstrom": [[-9.23, 7.345, -16.428], [-4.447, 8.773, -16.066], [1.758, 5.52, -16.237], [-3.141, 4.202, -15.966], [-0.132, 2.995, -15.274], [-1.875, 1.805, -13.966], [-8.205, 8.639, -13.568], [-6.251, 6.038, -13.32], [-1.151, 7.217, -13.099], [-11.042, 6.379, -13.156], [-3.61, 4.644, -12.421], [-4.579, 9.918, -12.344], [0.345, 4.518, -12.04], [-1.721, 3.171, -11.945], [-6.718, 9.004, -11.61], [-9.532, 9.173, -11.601], [-6.138, 7.047, -10.132], [-3.884, 5.762, -10.213], [-8.144, 5.521, -10.173], [-1.953, 7.234, -10.071], [-10.021, 7.131, -10.076], [-1.952, 1.517, -10.044], [-8.076, 11.256, -9.954], [0.011, 5.77, -9.95], [-6.024, 8.449, -8.054], [-1.975, 8.516, -8.049], [-10.057, 8.497, -8.012], [-2.007, 2.896, -8.014], [-4.024, 4.337, -8.112], [-8.048, 4.223, -8.066], [0.027, 4.278, -8.002], [-8.022, 9.886, -7.946], [-8.028, 5.676, -6.021], [-6.021, 7.095, -6.021], [-4.014, 5.676, -6.021], [-2.007, 7.095, -6.021], [-12.041, 5.676, -6.021], [-10.034, 7.095, -6.021], [0.0, 5.676, -6.021], [-2.007, 1.419, -6.021], [-6.021, 8.514, -4.014], [-8.028, 4.257, -4.014], [-6.021, 2.838, -4.014], [-4.014, 4.257, -4.014], [-10.034, 8.514, -4.014], [-8.028, 9.934, -4.014], [-2.007, 2.838, -4.014], [0.0, 4.257, -4.014], [-8.028, 5.676, -2.007], [-6.021, 7.095, -2.007], [-4.014, 5.676, -2.007], [-2.007, 7.095, -2.007], [0.0, 0.0, -2.007], [-10.034, 7.095, -2.007], [0.0, 5.676, -2.007], [-2.007, 1.419, -2.007], [-6.021, 8.514, 0.0], [-8.028, 4.257, 0.0], [-6.021, 2.838, 0.0], [-4.014, 4.257, 0.0], [-10.034, 8.514, 0.0], [-8.028, 9.934, 0.0], [-2.007, 2.838, 0.0], [0.0, 4.257, 0.0], [-8.028, 5.676, 2.007], [-6.021, 7.095, 2.007], [-4.014, 5.676, 2.007], [-2.007, 7.095, 2.007], [-12.041, 5.676, 2.007], [-10.034, 7.095, 2.007], [0.0, 5.676, 2.007], [-2.007, 1.419, 2.007], [-6.021, 8.514, 4.014], [-8.028, 4.257, 4.014], [-6.021, 2.838, 4.014], [-4.014, 4.257, 4.014], [2.007, 2.838, 4.014], [-8.028, 9.934, 4.014], [-2.007, 2.838, 4.014], [0.0, 4.257, 4.014], [-8.028, 5.676, 6.021], [-6.021, 7.095, 6.021], [-4.014, 5.676, 6.021], [-2.007, 7.095, 6.021], [-12.041, 5.676, 6.021], [-10.034, 7.095, 6.021], [0.0, 5.676, 6.021], [-2.007, 1.419, 6.021], [-4.012, 4.233, 7.998], [-8.031, 9.941, 8.013], [-0.003, 4.216, 8.021], [-8.035, 4.298, 8.062], [-2.023, 8.547, 7.973], [-6.019, 8.53, 8.034], [-10.023, 8.496, 8.055], [-2.019, 2.795, 8.074], [-4.019, 5.646, 9.99], [-2.012, 7.046, 9.873], [-0.023, 5.619, 10.026], [-8.033, 11.344, 10.026], [-8.016, 5.734, 10.089], [-5.979, 7.12, 10.062], [-2.042, 1.391, 10.13], [-10.062, 7.12, 10.11], [-2.017, 8.237, 11.981], [-8.02, 9.986, 11.993], [-4.052, 4.302, 12.043], [-6.029, 8.555, 12.068], [-0.119, 4.283, 12.131], [-7.95, 4.285, 12.131], [-9.988, 8.568, 12.141], [-2.131, 2.74, 12.229], [-3.621, 6.471, 13.385], [-0.603, 6.408, 13.516], [-7.839, 6.14, 13.741], [-5.794, 7.302, 14.294], [-2.418, 1.463, 14.446], [-9.746, 7.426, 14.374], [-7.473, 10.268, 14.977], [-5.004, 3.733, 15.067], [-0.161, 3.477, 15.277], [-2.263, 6.035, 15.378], [-4.138, 8.31, 17.467], [-8.937, 7.171, 17.622], [1.828, 6.096, 17.754], [-2.89, 4.513, 18.166], [0.052, 3.041, 18.765], [-0.987, 7.44, 18.936], [-6.005, 5.711, 18.741], [-7.06, 10.115, 18.584], [0.512, 0.878, 20.047], [-0.411, 5.204, 20.253], [-5.575, 3.784, 20.282], [-6.522, 7.964, 20.0], [-2.416, 2.356, 21.154], [-3.536, 6.64, 21.076], [-8.608, 5.094, 20.966], [2.562, 3.729, 20.996], [0.51, 0.853, 23.87], [-0.367, 5.158, 23.759], [-5.487, 3.744, 23.685], [-6.654, 7.917, 23.731], [-2.407, 2.306, 24.682], [-3.504, 6.493, 24.456], [-8.576, 5.167, 24.667], [2.519, 3.703, 24.844], [2.05, 5.831, 26.221], [-2.937, 4.524, 25.881], [-4.075, 8.577, 25.712], [-9.047, 7.264, 26.18]]}}], "notes_on_the_results": {"notes": ["in cells 1 and 2 the two interfaces together are rich in the semiconductor's anions, as the search could choose among a face's endings and add atoms; a real contact with fewer to draw on could have another barrier", "in all of its cells the two crystals have mixed, so the interface isn't abrupt: the barrier there is that of the mixed layer found, and not of the contact's own crystal and face, and the interface energy includes the heat of that reaction, as far as this thin cell and short search let it go", "the search could add or remove atoms at the chemical potentials given, as if from a reservoir, and the interface energy includes what that gained; had the two crystals been their only source, with pure elements left over, the same cells would give 0.29 J/m², or less if those elements reacted in turn"]}, "run_times": ["structure search with the learned potential PET-MAD, 2 runs (146 to 150 atoms): 731 to 830 s each on 16 vCPUs (AMD EPYC).", "r²SCAN relaxation in our DFT code, 2 runs (146 to 150 atoms): 137 to 158 s each on 16 vCPUs (AMD EPYC).", "r²SCAN single point in our DFT code (146 atoms): 367 s on 60 vCPUs (Intel Xeon).", "r²SCAN single point in our DFT code (150 atoms): 157 s on 16 vCPUs (AMD EPYC)."]}